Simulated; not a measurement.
{"formula": "PaHTe2", "space_group": "R3m", "property": "Bader charges", "method": {"name": "r²SCAN+rVV10, with Bader's analysis of the density", "program": "our DFT code", "known_error": "In our tests on over 100 crystals, our DFT code's and VASP's mean charges of an element differed by 0.01 e in the median, and by about 0.3 e at most, in perchlorates, where our DFT code's match a calculation with all the electrons."}, "notes": ["A Bader charge is not an oxidation state: in a salt it's usually smaller, and in an alloy it also counts how the atoms share the space.", "Our own script averages the atoms' charges, and gives any maximum of the density on a bond between two like atoms of a non-metal or metalloid to those atoms.", "The values leave out spin–orbit coupling.", "The remaining notes are on the crystal's structure and ground state.", "Few compounds of Pa have been made, so a missing competing phase is likelier than usual.", "Without spin–orbit coupling, a narrow gap in r²SCAN+rVV10 of a compound of Sb, Te, Hg or Tl can be too wide as well as too narrow.", "With spin–orbit coupling a gap in r²SCAN+rVV10 is usually too narrow, so it needn't be nearer the real one than the gap without."], "structure": {"cell": {"a": 4.005, "c": 21.947}, "sites": [["Pa", "3a", 0, 0, 0], ["H", "3a", 0, 0, 0.3332], ["Te", "3a", 0, 0, 0.5751], ["Te", "3a", 0, 0, 0.758]], "relaxed_in": "r²SCAN+rVV10", "starting_structure": "a calculated one from the Alexandria database"}, "values": {"mean_charges_e": {"Pa": 1.89, "H": -0.54, "Te": -0.68}, "mean_basin_volumes_Å3": {"Pa": 19.9, "H": 6.5, "Te": 37.6}}, "ground_state": {"method": "r²SCAN+rVV10", "program": "our DFT code", "energy_above_hull_meV_per_atom": 0, "magnetic_order": "none"}, "run_times": {"this_property": ["Our DFT code, r²SCAN+rVV10 single point with Bader charges (4 atoms, 400 k-points): 49 s on 4 vCPUs (Intel Xeon)."]}}